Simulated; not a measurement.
{"material": "amorphous CaMgO₂ on GaN", "family": "amorphous insulators on GaN and silicon carbide", "design": {"channel": "GaN", "host": "Ca", "guest": "Mg", "share": 0.5, "nitrogen": 0}, "what": "one periodic stack of amorphous CaMgO₂ and GaN(0001), with two interfaces", "formula": "Ca32Ga120Mg32H18N120O73", "method": "Quenched from the melt with the learned potential PET-MAD, and partly relaxed in r²SCAN with the channel's inner planes held. The barriers use this stack's line-up, HSE06 edges for the channel, and dielectric-dependent PBE0 edges for the vibrating glass. The channel is two mirrored halves, whose backs are capped with hydrogen and face each other across a gap.", "check_against_measurements": {"summary": "Barriers for holes were compared with 18 photoemission values from three groups, mostly of simple oxides on GaN. A change of insulator within one group's values was 0.63 eV off, against 1.03 eV for predicting no change, but among the metal oxides alone it was hardly better than predicting no change. Barriers for electrons failed the same check (1.6 eV off, no better than no change), and oxynitrides, the interface's own dipole and the other properties are unchecked.", "properties": {"barrier for holes": {"bar": "missed, with an error in a change of 0.63 eV, where 0.5 was allowed and predicting no change gives 1.03", "least_change_taken_as_resolved": "0.65 eV"}}, "failed": {"barrier for electrons": "an error in a change of 1.63 eV, against a bar of 0.50 and 1.60 for predicting no change"}}, "known_limit": "Against 12 measured cases on GaN and SiC, ten of this method's conduction edges were within about 0.8 eV, as often high as low. MgO's was about 3 eV too low, and that of an oxide of Al and Ti 1.5 eV too high. So a change in the barrier for electrons between insulators was no better than predicting none.", "caveats": ["By our own rule, a cell is partly crystallised if its cations' strongest Bragg peak is over half a perfect crystal's. Glassy ones have 0.15 to 0.4 of it, and some lie between.", "The hybrid's gaps of these glasses can miss those of real films by about 2 eV either way. Silica's is 9.9 eV against a measured 8.9 (Afanas'ev and Stesmans, 2000), and MgO's barriers on GaN are 2.3 eV for holes and 0.1 for electrons, against a measured 1.2 and 2.8 (Supardan and colleagues, 2019)."], "against_photoemission": "This very pair wasn't compared. In the check's MgO on GaN, the insulator's conduction edge over the channel's valence edge is 2.91 eV below one group's measured value, and the barrier for holes is 1.12 eV above one group's measured value. This design may miss by another amount.", "quench_ps": 13.8, "partly_crystallised": false, "strongest_bragg_peak_of_the_cations": 0.237, "barriers_ev": {"electrons": 0.784, "holes": 1.336}, "r2scan_gap_at_one_k_point_ev": 2.366, "largest_force_left_ev_angstrom": 0.289, "structure_from_learned_potential": {"lattice_angstrom": [[9.567, 5.524, 0.0], [-9.567, 5.524, 0.0], [0.0, 0.0, 49.329]], "sites_fractional": [["Ga", 0.9984, 0.4953, 0.5689], ["Ga", 0.1605, 0.827, 0.5697], ["Ga", 0.0002, 0.9963, 0.5688], ["Ga", 0.1633, 0.3287, 0.5693], ["Ga", 0.3291, 0.6587, 0.5672], ["Ga", 0.3296, 0.1624, 0.5684], ["Ga", 0.4976, 0.49, 0.5678], ["Ga", 0.6582, 0.8247, 0.5687], ["Ga", 0.495, 0.9933, 0.5702], ["Ga", 0.6686, 0.3298, 0.5684], ["Ga", 0.8274, 0.6622, 0.5682], ["Ga", 0.8274, 0.1558, 0.5698], ["N", 0.163, 0.6623, 0.5557], ["N", 0.3287, 0.9932, 0.5566], ["N", 0.1641, 0.1631, 0.5555], ["N", 0.331, 0.4928, 0.5552], ["N", 0.496, 0.8302, 0.5558], ["N", 0.5001, 0.3257, 0.5552], ["N", 0.6614, 0.6608, 0.5553], ["N", 0.8289, 0.9912, 0.5563], ["N", 0.6619, 0.1586, 0.5564], ["N", 0.8324, 0.4976, 0.5558], ["N", 0.9968, 0.8279, 0.5557], ["N", 0.9944, 0.3262, 0.5564], ["Ga", 0.1659, 0.6663, 0.5162], ["Ga", 0.3329, 0.9989, 0.5166], ["Ga", 0.1664, 0.1665, 0.5161], ["Ga", 0.333, 0.4987, 0.516], ["Ga", 0.4999, 0.8336, 0.5161], ["Ga", 0.5002, 0.3323, 0.5159], ["Ga", 0.6661, 0.6662, 0.5159], ["Ga", 0.8329, 0.999, 0.5165], ["Ga", 0.666, 0.1653, 0.5166], ["Ga", 0.8334, 0.4998, 0.5162], ["Ga", 1.0, 0.8328, 0.5163], ["Ga", 0.9993, 0.3323, 0.5166], ["N", 0.0, 0.5, 0.5032], ["N", 0.1667, 0.8333, 0.5032], ["N", 0.0, 0.0, 0.5032], ["N", 0.1667, 0.3333, 0.5032], ["N", 0.3333, 0.6667, 0.5032], ["N", 0.3333, 0.1667, 0.5032], ["N", 0.5, 0.5, 0.5032], ["N", 0.6667, 0.8333, 0.5032], ["N", 0.5, 0.0, 0.5032], ["N", 0.6667, 0.3333, 0.5032], ["N", 0.8333, 0.6667, 0.5032], ["N", 0.8333, 0.1667, 0.5032], ["Ga", 0.0, 0.5, 0.4635], ["Ga", 0.1667, 0.8333, 0.4635], ["Ga", 0.0, 0.0, 0.4635], ["Ga", 0.1667, 0.3333, 0.4635], ["Ga", 0.3333, 0.6667, 0.4635], ["Ga", 0.3333, 0.1667, 0.4635], ["Ga", 0.5, 0.5, 0.4635], ["Ga", 0.6667, 0.8333, 0.4635], ["Ga", 0.5, 0.0, 0.4635], ["Ga", 0.6667, 0.3333, 0.4635], ["Ga", 0.8333, 0.6667, 0.4635], ["Ga", 0.8333, 0.1667, 0.4635], ["N", 0.1667, 0.6667, 0.4505], ["N", 0.3333, 1.0, 0.4505], ["N", 0.1667, 0.1667, 0.4505], ["N", 0.3333, 0.5, 0.4505], ["N", 0.5, 0.8333, 0.4505], ["N", 0.5, 0.3333, 0.4505], ["N", 0.6667, 0.6667, 0.4505], ["N", 0.8333, 1.0, 0.4505], ["N", 0.6667, 0.1667, 0.4505], ["N", 0.8333, 0.5, 0.4505], ["N", 0.0, 0.8333, 0.4505], ["N", 1.0, 0.3333, 0.4505], ["Ga", 0.1667, 0.6667, 0.4108], ["Ga", 0.3333, 1.0, 0.4108], ["Ga", 0.1667, 0.1667, 0.4108], ["Ga", 0.3333, 0.5, 0.4108], ["Ga", 0.5, 0.8333, 0.4108], ["Ga", 0.5, 0.3333, 0.4108], ["Ga", 0.6667, 0.6667, 0.4108], ["Ga", 0.8333, 1.0, 0.4108], ["Ga", 0.6667, 0.1667, 0.4108], ["Ga", 0.8333, 0.5, 0.4108], ["Ga", 0.0, 0.8333, 0.4108], ["Ga", 1.0, 0.3333, 0.4108], ["N", 0.0, 0.5, 0.3979], ["N", 0.1667, 0.8333, 0.3979], ["N", 0.0, 0.0, 0.3979], ["N", 0.1667, 0.3333, 0.3979], ["N", 0.3333, 0.6667, 0.3979], ["N", 0.3333, 0.1667, 0.3979], ["N", 0.5, 0.5, 0.3979], ["N", 0.6667, 0.8333, 0.3979], ["N", 0.5, 0.0, 0.3979], ["N", 0.6667, 0.3333, 0.3979], ["N", 0.8333, 0.6667, 0.3979], ["N", 0.8333, 0.1667, 0.3979], ["Ga", 0.0, 0.5, 0.3582], ["Ga", 0.1667, 0.8333, 0.3582], ["Ga", 0.0, 0.0, 0.3582], ["Ga", 0.1667, 0.3333, 0.3582], ["Ga", 0.3333, 0.6667, 0.3582], ["Ga", 0.3333, 0.1667, 0.3582], ["Ga", 0.5, 0.5, 0.3582], ["Ga", 0.6667, 0.8333, 0.3582], ["Ga", 0.5, 0.0, 0.3582], ["Ga", 0.6667, 0.3333, 0.3582], ["Ga", 0.8333, 0.6667, 0.3582], ["Ga", 0.8333, 0.1667, 0.3582], ["N", 0.1667, 0.6667, 0.3452], ["N", 0.3333, 1.0, 0.3452], ["N", 0.1667, 0.1667, 0.3452], ["N", 0.3333, 0.5, 0.3452], ["N", 0.5, 0.8333, 0.3452], ["N", 0.5, 0.3333, 0.3452], ["N", 0.6667, 0.6667, 0.3452], ["N", 0.8333, 1.0, 0.3452], ["N", 0.6667, 0.1667, 0.3452], ["N", 0.8333, 0.5, 0.3452], ["N", 0.0, 0.8333, 0.3452], ["N", 1.0, 0.3333, 0.3452], ["H", 0.3333, 1.0, 0.3245], ["H", 0.1667, 0.1667, 0.3245], ["H", 0.3333, 0.5, 0.3245], ["H", 0.5, 0.8333, 0.3245], ["H", 0.6667, 0.6667, 0.3245], ["H", 0.6667, 0.1667, 0.3245], ["H", 0.8333, 0.5, 0.3245], ["H", 0.0, 0.8333, 0.3245], ["H", 1.0, 0.3333, 0.3245], ["Ga", 0.0058, 0.5012, 0.9999], ["Ga", 0.1751, 0.8347, 0.9977], ["Ga", 0.004, 0.002, 0.0066], ["Ga", 0.1705, 0.3389, 0.9993], ["Ga", 0.3454, 0.671, 0.9974], ["Ga", 0.3338, 0.1637, 0.9986], ["Ga", 0.5031, 0.5034, 0.9984], ["Ga", 0.6727, 0.8346, 0.9984], ["Ga", 0.5009, 0.0033, 0.9987], ["Ga", 0.6686, 0.3346, 0.0066], ["Ga", 0.8328, 0.669, 0.0011], ["Ga", 0.8351, 0.167, 0.9977], ["N", 0.174, 0.6685, 0.012], ["N", 0.3343, 1.0, 0.013], ["N", 0.1707, 0.1706, 0.0131], ["N", 0.3381, 0.5031, 0.0127], ["N", 0.5078, 0.8394, 0.0124], ["N", 0.4997, 0.3332, 0.0127], ["N", 0.6675, 0.6681, 0.0136], ["N", 0.8364, 0.0023, 0.0129], ["N", 0.6696, 0.1675, 0.0128], ["N", 0.8374, 0.5023, 0.0133], ["N", 0.0065, 0.8346, 0.0128], ["N", 0.0001, 0.3328, 0.0129], ["Ga", 0.1689, 0.6674, 0.0517], ["Ga", 0.3334, 0.9996, 0.0521], ["Ga", 0.169, 0.1693, 0.0531], ["Ga", 0.3342, 0.5014, 0.052], ["Ga", 0.5005, 0.8335, 0.0517], ["Ga", 0.4982, 0.3337, 0.0528], ["Ga", 0.6658, 0.6669, 0.0525], ["Ga", 0.8316, 0.9999, 0.0529], ["Ga", 0.6667, 0.1645, 0.0529], ["Ga", 0.8356, 0.5015, 0.0534], ["Ga", 0.0018, 0.8323, 0.0531], ["Ga", 1.0, 0.333, 0.0521], ["N", 0.0, 0.5, 0.0656], ["N", 0.1667, 0.8333, 0.0656], ["N", 0.0, 0.0, 0.0656], ["N", 0.1667, 0.3333, 0.0656], ["N", 0.3333, 0.6667, 0.0656], ["N", 0.3333, 0.1667, 0.0656], ["N", 0.5, 0.5, 0.0656], ["N", 0.6667, 0.8333, 0.0656], ["N", 0.5, 0.0, 0.0656], ["N", 0.6667, 0.3333, 0.0656], ["N", 0.8333, 0.6667, 0.0656], ["N", 0.8333, 0.1667, 0.0656], ["Ga", 0.0, 0.5, 0.1053], ["Ga", 0.1667, 0.8333, 0.1053], ["Ga", 0.0, 0.0, 0.1053], ["Ga", 0.1667, 0.3333, 0.1053], ["Ga", 0.3333, 0.6667, 0.1053], ["Ga", 0.3333, 0.1667, 0.1053], ["Ga", 0.5, 0.5, 0.1053], ["Ga", 0.6667, 0.8333, 0.1053], ["Ga", 0.5, 0.0, 0.1053], ["Ga", 0.6667, 0.3333, 0.1053], ["Ga", 0.8333, 0.6667, 0.1053], ["Ga", 0.8333, 0.1667, 0.1053], ["N", 0.1667, 0.6667, 0.1183], ["N", 0.3333, 1.0, 0.1183], ["N", 0.1667, 0.1667, 0.1183], ["N", 0.3333, 0.5, 0.1183], ["N", 0.5, 0.8333, 0.1183], ["N", 0.5, 0.3333, 0.1183], ["N", 0.6667, 0.6667, 0.1183], ["N", 0.8333, 1.0, 0.1183], ["N", 0.6667, 0.1667, 0.1183], ["N", 0.8333, 0.5, 0.1183], ["N", 0.0, 0.8333, 0.1183], ["N", 1.0, 0.3333, 0.1183], ["Ga", 0.1667, 0.6667, 0.1579], ["Ga", 0.3333, 1.0, 0.1579], ["Ga", 0.1667, 0.1667, 0.1579], ["Ga", 0.3333, 0.5, 0.1579], ["Ga", 0.5, 0.8333, 0.1579], ["Ga", 0.5, 0.3333, 0.1579], ["Ga", 0.6667, 0.6667, 0.1579], ["Ga", 0.8333, 1.0, 0.1579], ["Ga", 0.6667, 0.1667, 0.1579], ["Ga", 0.8333, 0.5, 0.1579], ["Ga", 0.0, 0.8333, 0.1579], ["Ga", 1.0, 0.3333, 0.1579], ["N", 0.0, 0.5, 0.1709], ["N", 0.1667, 0.8333, 0.1709], ["N", 0.0, 0.0, 0.1709], ["N", 0.1667, 0.3333, 0.1709], ["N", 0.3333, 0.6667, 0.1709], ["N", 0.3333, 0.1667, 0.1709], ["N", 0.5, 0.5, 0.1709], ["N", 0.6667, 0.8333, 0.1709], ["N", 0.5, 0.0, 0.1709], ["N", 0.6667, 0.3333, 0.1709], ["N", 0.8333, 0.6667, 0.1709], ["N", 0.8333, 0.1667, 0.1709], ["Ga", 0.0, 0.5, 0.2106], ["Ga", 0.1667, 0.8333, 0.2106], ["Ga", 0.0, 0.0, 0.2106], ["Ga", 0.1667, 0.3333, 0.2106], ["Ga", 0.3333, 0.6667, 0.2106], ["Ga", 0.3333, 0.1667, 0.2106], ["Ga", 0.5, 0.5, 0.2106], ["Ga", 0.6667, 0.8333, 0.2106], ["Ga", 0.5, 0.0, 0.2106], ["Ga", 0.6667, 0.3333, 0.2106], ["Ga", 0.8333, 0.6667, 0.2106], ["Ga", 0.8333, 0.1667, 0.2106], ["N", 0.1667, 0.6667, 0.2236], ["N", 0.3333, 1.0, 0.2236], ["N", 0.1667, 0.1667, 0.2236], ["N", 0.3333, 0.5, 0.2236], ["N", 0.5, 0.8333, 0.2236], ["N", 0.5, 0.3333, 0.2236], ["N", 0.6667, 0.6667, 0.2236], ["N", 0.8333, 1.0, 0.2236], ["N", 0.6667, 0.1667, 0.2236], ["N", 0.8333, 0.5, 0.2236], ["N", 0.0, 0.8333, 0.2236], ["N", 1.0, 0.3333, 0.2236], ["H", 0.3333, 1.0, 0.2443], ["H", 0.1667, 0.1667, 0.2443], ["H", 0.3333, 0.5, 0.2443], ["H", 0.5, 0.8333, 0.2443], ["H", 0.6667, 0.6667, 0.2443], ["H", 0.6667, 0.1667, 0.2443], ["H", 0.8333, 0.5, 0.2443], ["H", 0.0, 0.8333, 0.2443], ["H", 1.0, 0.3333, 0.2443], ["O", 0.4176, 0.1551, 0.7214], ["O", 0.9342, 0.6417, 0.716], ["Mg", 0.9985, 0.9329, 0.8426], ["O", 0.3815, 0.6939, 0.9606], ["Ca", 0.0951, 0.4414, 0.8029], ["Ca", 0.8011, 0.4881, 0.7757], ["Ca", 0.9906, 0.4815, 0.8852], ["Ca", 0.8299, 0.0353, 0.6936], ["O", 0.6289, 0.5123, 0.6931], ["O", 0.9769, 0.2316, 0.7192], ["O", 0.5138, 0.2496, 0.6547], ["Ca", 0.3782, 0.1426, 0.822], ["Mg", 0.1554, 0.3984, 0.7281], ["O", 0.886, 0.6022, 0.658], ["O", 0.2399, 0.5598, 0.8984], ["Mg", 0.2974, 0.9662, 0.7436], ["Ca", 0.1651, 0.4916, 0.6342], ["Ca", 0.8322, 0.1115, 0.8302], ["O", 0.5145, 0.67, 0.8606], ["O", 0.6687, 0.6391, 0.9068], ["Mg", 0.335, 0.0056, 0.9437], ["O", 0.0031, 0.8035, 0.8155], ["O", 0.5743, 0.4315, 0.7547], ["O", 0.338, 0.0339, 0.7827], ["O", 0.0027, 0.652, 0.9126], ["Mg", 0.9739, 0.649, 0.6211], ["O", 0.6407, 0.8019, 0.6068], ["O", 0.6868, 0.8382, 0.9614], ["O", 0.5655, 0.689, 0.7815], ["Mg", 0.8459, 0.657, 0.8941], ["Ca", 0.14, 0.8367, 0.886], ["O", 0.3185, 0.15, 0.9623], ["O", 0.8219, 0.9191, 0.6536], ["O", 0.362, 0.3232, 0.8031], ["Mg", 0.9604, 0.629, 0.8351], ["O", 0.6004, 0.9725, 0.6829], ["Mg", 0.9548, 0.3561, 0.6917], ["O", 1.0, 0.9862, 0.606], ["O", 0.3363, 0.1675, 0.6057], ["Mg", 0.3309, 0.1687, 0.8806], ["O", 0.1268, 0.7782, 0.7542], ["Mg", 0.7939, 0.4925, 0.6934], ["Ca", 0.3542, 0.6764, 0.7658], ["O", 0.9969, 0.302, 0.9102], ["O", 0.1972, 0.1943, 0.6571], ["O", 0.1311, 0.5319, 0.7023], ["Mg", 0.8068, 0.7531, 0.8036], ["Ca", 0.4653, 0.6534, 0.9068], ["O", 0.4795, 0.9869, 0.6096], ["O", 0.4196, 0.884, 0.7426], ["O", 0.5581, 0.7182, 0.7206], ["O", 0.3387, 0.3394, 0.8949], ["O", 0.6817, 0.3239, 0.6063], ["Mg", 0.3207, 0.323, 0.6245], ["O", 0.2764, 0.7115, 0.6558], ["Mg", 0.3153, 0.8049, 0.6213], ["Mg", 0.169, 0.3579, 0.8883], ["Ca", 0.4066, 0.3422, 0.6807], ["O", 0.8024, 0.8922, 0.829], ["O", 0.006, 0.5069, 0.9625], ["O", 0.3162, 0.6589, 0.8085], ["O", 0.7763, 0.3244, 0.7098], ["Mg", 0.534, 0.5303, 0.7261], ["Ca", 0.9659, 0.0595, 0.7611], ["O", 0.8206, 0.6651, 0.6062], ["Mg", 0.541, 0.8744, 0.9489], ["O", 0.3288, 0.4009, 0.7208], ["Mg", 0.6893, 0.803, 0.7524], ["Ca", 0.6527, 0.9701, 0.6357], ["Ca", 0.3665, 0.6289, 0.6865], ["O", 0.9928, 0.4953, 0.6068], ["Ca", 0.5492, 0.0363, 0.876], ["O", 0.8593, 0.816, 0.766], ["O", 0.3304, 0.6551, 0.6042], ["O", 0.1728, 0.8235, 0.96], ["Ca", 0.8117, 0.0861, 0.9185], ["Mg", 0.1403, 0.8774, 0.7871], ["O", 0.9097, 0.46, 0.8119], ["Mg", 0.8458, 0.3184, 0.622], ["Mg", 0.5627, 0.8998, 0.7198], ["O", 0.8344, 0.674, 0.9647], ["O", 0.814, 0.1413, 0.6072], ["O", 0.5926, 0.0309, 0.8232], ["O", 0.6996, 0.255, 0.7642], ["Mg", 0.6783, 0.6656, 0.9472], ["O", 0.0256, 0.1956, 0.7989], ["O", 0.9435, 0.3061, 0.6545], ["O", 0.1395, 0.3724, 0.8484], ["Ca", 0.2782, 0.6096, 0.8526], ["Ca", 0.6595, 0.475, 0.6339], ["O", 0.3368, 0.02, 0.9025], ["O", 0.1306, 0.496, 0.758], ["Ca", 0.1775, 0.0039, 0.6339], ["Ca", 0.2006, 0.6389, 0.9367], ["Ca", 0.7311, 0.8476, 0.8752], ["O", 0.9403, 0.8445, 0.8778], ["O", 0.1191, 0.6743, 0.8578], ["Ca", 0.5481, 0.7882, 0.8208], ["Mg", 0.8095, 0.2129, 0.7392], ["Ca", 0.3341, 0.2387, 0.7587], ["Ca", 0.5504, 0.0382, 0.7787], ["O", 0.5082, 0.2415, 0.8592], ["O", 0.7318, 0.0035, 0.7439], ["Mg", 0.5304, 0.4975, 0.7909], ["O", 0.1514, 0.8119, 0.6081], ["Mg", 0.6067, 0.2934, 0.7336], ["O", 0.3887, 0.5047, 0.6521], ["O", 0.144, 0.0316, 0.7462], ["Ca", 0.4539, 0.0646, 0.683], ["O", 0.7017, 0.5428, 0.81], ["O", 0.5752, 0.8892, 0.9096], ["O", 0.7683, 0.0776, 0.8733], ["O", 0.2163, 0.9437, 0.6767], ["Ca", 0.1082, 0.7151, 0.6804], ["Ca", 0.5524, 0.4777, 0.8708], ["Mg", 0.8243, 0.836, 0.6186], ["O", 0.8076, 0.5174, 0.8656], ["Ca", 0.9987, 0.1531, 0.633], ["Ca", 0.7981, 0.7417, 0.6826], ["O", 0.8368, 0.169, 0.9613], ["Ca", 0.7072, 0.36, 0.8344], ["Mg", 0.5031, 0.1722, 0.6193], ["O", 0.4957, 0.4751, 0.6051], ["Mg", 0.0742, 0.6052, 0.7355], ["Mg", 0.1835, 0.2528, 0.8254], ["Mg", 0.0013, 0.3343, 0.9489], ["O", 0.4942, 0.0085, 0.962], ["Mg", 0.4747, 0.626, 0.6197], ["Ca", 0.1477, 0.0725, 0.6998], ["O", 0.516, 0.5034, 0.9618], ["Mg", 0.9839, 0.6679, 0.9503], ["O", 0.1701, 0.3497, 0.9628], ["O", 0.9233, 0.9136, 0.7094], ["O", 0.1649, 0.3274, 0.6065], ["Ca", 0.3355, 0.3312, 0.9415], ["O", 0.1904, 0.0977, 0.8471], ["Mg", 0.9825, 0.8179, 0.7371]]}, "structure_after_r2scan": {"lattice_angstrom": [[9.567, 5.524, 0.0], [-9.567, 5.524, 0.0], [0.0, 0.0, 49.329]], "sites_fractional": [["Ga", 0.9995, 0.4974, 0.569], ["Ga", 0.1612, 0.83, 0.5695], ["Ga", 0.0001, 0.9987, 0.5689], ["Ga", 0.1651, 0.3322, 0.5695], ["Ga", 0.3301, 0.6623, 0.5673], ["Ga", 0.3299, 0.1653, 0.5681], ["Ga", 0.4986, 0.4933, 0.5683], ["Ga", 0.6595, 0.8282, 0.569], ["Ga", 0.4961, 0.9976, 0.5702], ["Ga", 0.67, 0.3331, 0.5687], ["Ga", 0.8283, 0.6659, 0.5686], ["Ga", 0.8284, 0.1597, 0.5698], ["N", 0.1637, 0.6649, 0.5557], ["N", 0.3295, 0.9961, 0.5565], ["N", 0.1642, 0.1657, 0.5556], ["N", 0.3325, 0.4964, 0.5553], ["N", 0.4972, 0.8337, 0.5559], ["N", 0.5013, 0.3292, 0.5555], ["N", 0.6623, 0.6639, 0.5556], ["N", 0.8295, 0.9945, 0.5564], ["N", 0.663, 0.1624, 0.5564], ["N", 0.8336, 0.5009, 0.556], ["N", 0.9973, 0.8308, 0.5557], ["N", 0.9959, 0.3289, 0.5564], ["Ga", 0.166, 0.6666, 0.5162], ["Ga", 0.333, 0.9992, 0.5166], ["Ga", 0.1662, 0.1668, 0.5162], ["Ga", 0.3331, 0.4991, 0.5161], ["Ga", 0.5001, 0.8342, 0.5163], ["Ga", 0.5005, 0.3329, 0.5161], ["Ga", 0.6662, 0.6665, 0.5162], ["Ga", 0.8329, 0.9994, 0.5167], ["Ga", 0.666, 0.1658, 0.5166], ["Ga", 0.8335, 0.5003, 0.5164], ["Ga", 0.9999, 0.8332, 0.5163], ["Ga", 0.9996, 0.3326, 0.5167], ["N", 0.0, 0.5, 0.5032], ["N", 0.1667, 0.8333, 0.5032], ["N", 0.0, 0.0, 0.5032], ["N", 0.1667, 0.3333, 0.5032], ["N", 0.3333, 0.6667, 0.5032], ["N", 0.3333, 0.1667, 0.5032], ["N", 0.5, 0.5, 0.5032], ["N", 0.6667, 0.8333, 0.5032], ["N", 0.5, 0.0, 0.5032], ["N", 0.6667, 0.3333, 0.5032], ["N", 0.8333, 0.6667, 0.5032], ["N", 0.8333, 0.1667, 0.5032], ["Ga", 0.0, 0.5, 0.4635], ["Ga", 0.1667, 0.8333, 0.4635], ["Ga", 0.0, 0.0, 0.4635], ["Ga", 0.1667, 0.3333, 0.4635], ["Ga", 0.3333, 0.6667, 0.4635], ["Ga", 0.3333, 0.1667, 0.4635], ["Ga", 0.5, 0.5, 0.4635], ["Ga", 0.6667, 0.8333, 0.4635], ["Ga", 0.5, 0.0, 0.4635], ["Ga", 0.6667, 0.3333, 0.4635], ["Ga", 0.8333, 0.6667, 0.4635], ["Ga", 0.8333, 0.1667, 0.4635], ["N", 0.1667, 0.6667, 0.4505], ["N", 0.3333, 1.0, 0.4505], ["N", 0.1667, 0.1667, 0.4505], ["N", 0.3333, 0.5, 0.4505], ["N", 0.5, 0.8333, 0.4505], ["N", 0.5, 0.3333, 0.4505], ["N", 0.6667, 0.6667, 0.4505], ["N", 0.8333, 1.0, 0.4505], ["N", 0.6667, 0.1667, 0.4505], ["N", 0.8333, 0.5, 0.4505], ["N", 0.0, 0.8333, 0.4505], ["N", 1.0, 0.3333, 0.4505], ["Ga", 0.1667, 0.6667, 0.4108], ["Ga", 0.3333, 1.0, 0.4108], ["Ga", 0.1667, 0.1667, 0.4108], ["Ga", 0.3333, 0.5, 0.4108], ["Ga", 0.5, 0.8333, 0.4108], ["Ga", 0.5, 0.3333, 0.4108], ["Ga", 0.6667, 0.6667, 0.4108], ["Ga", 0.8333, 1.0, 0.4108], ["Ga", 0.6667, 0.1667, 0.4108], ["Ga", 0.8333, 0.5, 0.4108], ["Ga", 0.0, 0.8333, 0.4108], ["Ga", 1.0, 0.3333, 0.4108], ["N", 0.0, 0.5, 0.3979], ["N", 0.1667, 0.8333, 0.3979], ["N", 0.0, 0.0, 0.3979], ["N", 0.1667, 0.3333, 0.3979], ["N", 0.3333, 0.6667, 0.3979], ["N", 0.3333, 0.1667, 0.3979], ["N", 0.5, 0.5, 0.3979], ["N", 0.6667, 0.8333, 0.3979], ["N", 0.5, 0.0, 0.3979], ["N", 0.6667, 0.3333, 0.3979], ["N", 0.8333, 0.6667, 0.3979], ["N", 0.8333, 0.1667, 0.3979], ["Ga", 0.0, 0.5, 0.3582], ["Ga", 0.1667, 0.8333, 0.3582], ["Ga", 0.0, 0.0, 0.3582], ["Ga", 0.1667, 0.3333, 0.3582], ["Ga", 0.3333, 0.6667, 0.3582], ["Ga", 0.3333, 0.1667, 0.3582], ["Ga", 0.5, 0.5, 0.3582], ["Ga", 0.6667, 0.8333, 0.3582], ["Ga", 0.5, 0.0, 0.3582], ["Ga", 0.6667, 0.3333, 0.3582], ["Ga", 0.8333, 0.6667, 0.3582], ["Ga", 0.8333, 0.1667, 0.3582], ["N", 0.1667, 0.6667, 0.3452], ["N", 0.3333, 1.0, 0.3452], ["N", 0.1667, 0.1667, 0.3452], ["N", 0.3333, 0.5, 0.3452], ["N", 0.5, 0.8333, 0.3452], ["N", 0.5, 0.3333, 0.3452], ["N", 0.6667, 0.6667, 0.3452], ["N", 0.8333, 1.0, 0.3452], ["N", 0.6667, 0.1667, 0.3452], ["N", 0.8333, 0.5, 0.3452], ["N", 0.0, 0.8333, 0.3452], ["N", 1.0, 0.3333, 0.3452], ["H", 0.3333, 1.0, 0.3245], ["H", 0.1667, 0.1667, 0.3245], ["H", 0.3333, 0.5, 0.3245], ["H", 0.5, 0.8333, 0.3245], ["H", 0.6667, 0.6667, 0.3245], ["H", 0.6667, 0.1667, 0.3245], ["H", 0.8333, 0.5, 0.3245], ["H", 0.0, 0.8333, 0.3245], ["H", 1.0, 0.3333, 0.3245], ["Ga", 0.0061, 0.5015, 0.0], ["Ga", 0.1741, 0.8352, 0.9975], ["Ga", 0.0033, 0.0024, 0.0063], ["Ga", 0.1711, 0.3383, 0.9997], ["Ga", 0.344, 0.6711, 0.9969], ["Ga", 0.3339, 0.1644, 0.9988], ["Ga", 0.5023, 0.5034, 0.9983], ["Ga", 0.6707, 0.8351, 0.9987], ["Ga", 0.5004, 0.0027, 0.9977], ["Ga", 0.6684, 0.3352, 0.0063], ["Ga", 0.8302, 0.6687, 0.001], ["Ga", 0.8343, 0.1686, 0.9978], ["N", 0.1739, 0.6697, 0.0119], ["N", 0.3347, 1.0, 0.0126], ["N", 0.1706, 0.1699, 0.0132], ["N", 0.3378, 0.5042, 0.0127], ["N", 0.5057, 0.8394, 0.0122], ["N", 0.4999, 0.3339, 0.0127], ["N", 0.6661, 0.6684, 0.0137], ["N", 0.836, 0.0034, 0.0127], ["N", 0.6677, 0.167, 0.0126], ["N", 0.8374, 0.5028, 0.0132], ["N", 0.005, 0.8345, 0.0125], ["N", 0.0008, 0.3333, 0.013], ["Ga", 0.1692, 0.6677, 0.0516], ["Ga", 0.3336, 0.9995, 0.0519], ["Ga", 0.1688, 0.1691, 0.053], ["Ga", 0.3343, 0.5019, 0.0519], ["Ga", 0.5, 0.8336, 0.0515], ["Ga", 0.4982, 0.3339, 0.0527], ["Ga", 0.6655, 0.6668, 0.0525], ["Ga", 0.8315, 0.0001, 0.0527], ["Ga", 0.6662, 0.1643, 0.0527], ["Ga", 0.8355, 0.5015, 0.0532], ["Ga", 0.0016, 0.8323, 0.0528], ["Ga", 0.0001, 0.3332, 0.0521], ["N", 0.0, 0.5, 0.0656], ["N", 0.1667, 0.8333, 0.0656], ["N", 0.0, 0.0, 0.0656], ["N", 0.1667, 0.3333, 0.0656], ["N", 0.3333, 0.6667, 0.0656], ["N", 0.3333, 0.1667, 0.0656], ["N", 0.5, 0.5, 0.0656], ["N", 0.6667, 0.8333, 0.0656], ["N", 0.5, 0.0, 0.0656], ["N", 0.6667, 0.3333, 0.0656], ["N", 0.8333, 0.6667, 0.0656], ["N", 0.8333, 0.1667, 0.0656], ["Ga", 0.0, 0.5, 0.1053], ["Ga", 0.1667, 0.8333, 0.1053], ["Ga", 0.0, 0.0, 0.1053], ["Ga", 0.1667, 0.3333, 0.1053], ["Ga", 0.3333, 0.6667, 0.1053], ["Ga", 0.3333, 0.1667, 0.1053], ["Ga", 0.5, 0.5, 0.1053], ["Ga", 0.6667, 0.8333, 0.1053], ["Ga", 0.5, 0.0, 0.1053], ["Ga", 0.6667, 0.3333, 0.1053], ["Ga", 0.8333, 0.6667, 0.1053], ["Ga", 0.8333, 0.1667, 0.1053], ["N", 0.1667, 0.6667, 0.1183], ["N", 0.3333, 1.0, 0.1183], ["N", 0.1667, 0.1667, 0.1183], ["N", 0.3333, 0.5, 0.1183], ["N", 0.5, 0.8333, 0.1183], ["N", 0.5, 0.3333, 0.1183], ["N", 0.6667, 0.6667, 0.1183], ["N", 0.8333, 1.0, 0.1183], ["N", 0.6667, 0.1667, 0.1183], ["N", 0.8333, 0.5, 0.1183], ["N", 0.0, 0.8333, 0.1183], ["N", 1.0, 0.3333, 0.1183], ["Ga", 0.1667, 0.6667, 0.1579], ["Ga", 0.3333, 1.0, 0.1579], ["Ga", 0.1667, 0.1667, 0.1579], ["Ga", 0.3333, 0.5, 0.1579], ["Ga", 0.5, 0.8333, 0.1579], ["Ga", 0.5, 0.3333, 0.1579], ["Ga", 0.6667, 0.6667, 0.1579], ["Ga", 0.8333, 1.0, 0.1579], ["Ga", 0.6667, 0.1667, 0.1579], ["Ga", 0.8333, 0.5, 0.1579], ["Ga", 0.0, 0.8333, 0.1579], ["Ga", 1.0, 0.3333, 0.1579], ["N", 0.0, 0.5, 0.1709], ["N", 0.1667, 0.8333, 0.1709], ["N", 0.0, 0.0, 0.1709], ["N", 0.1667, 0.3333, 0.1709], ["N", 0.3333, 0.6667, 0.1709], ["N", 0.3333, 0.1667, 0.1709], ["N", 0.5, 0.5, 0.1709], ["N", 0.6667, 0.8333, 0.1709], ["N", 0.5, 0.0, 0.1709], ["N", 0.6667, 0.3333, 0.1709], ["N", 0.8333, 0.6667, 0.1709], ["N", 0.8333, 0.1667, 0.1709], ["Ga", 0.0, 0.5, 0.2106], ["Ga", 0.1667, 0.8333, 0.2106], ["Ga", 0.0, 0.0, 0.2106], ["Ga", 0.1667, 0.3333, 0.2106], ["Ga", 0.3333, 0.6667, 0.2106], ["Ga", 0.3333, 0.1667, 0.2106], ["Ga", 0.5, 0.5, 0.2106], ["Ga", 0.6667, 0.8333, 0.2106], ["Ga", 0.5, 0.0, 0.2106], ["Ga", 0.6667, 0.3333, 0.2106], ["Ga", 0.8333, 0.6667, 0.2106], ["Ga", 0.8333, 0.1667, 0.2106], ["N", 0.1667, 0.6667, 0.2236], ["N", 0.3333, 1.0, 0.2236], ["N", 0.1667, 0.1667, 0.2236], ["N", 0.3333, 0.5, 0.2236], ["N", 0.5, 0.8333, 0.2236], ["N", 0.5, 0.3333, 0.2236], ["N", 0.6667, 0.6667, 0.2236], ["N", 0.8333, 1.0, 0.2236], ["N", 0.6667, 0.1667, 0.2236], ["N", 0.8333, 0.5, 0.2236], ["N", 0.0, 0.8333, 0.2236], ["N", 1.0, 0.3333, 0.2236], ["H", 0.3333, 1.0, 0.2443], ["H", 0.1667, 0.1667, 0.2443], ["H", 0.3333, 0.5, 0.2443], ["H", 0.5, 0.8333, 0.2443], ["H", 0.6667, 0.6667, 0.2443], ["H", 0.6667, 0.1667, 0.2443], ["H", 0.8333, 0.5, 0.2443], ["H", 0.0, 0.8333, 0.2443], ["H", 1.0, 0.3333, 0.2443], ["O", 0.4137, 0.2196, 0.7167], ["O", 0.9369, 0.6952, 0.7148], ["Mg", 0.9956, 0.9407, 0.8447], ["O", 0.3751, 0.6926, 0.96], ["Ca", 0.0589, 0.452, 0.8018], ["Ca", 0.7541, 0.4895, 0.7824], ["Ca", 0.9733, 0.4745, 0.885], ["Ca", 0.8434, 0.0855, 0.6898], ["O", 0.6265, 0.5337, 0.6971], ["O", 0.9635, 0.2618, 0.7204], ["O", 0.5051, 0.2701, 0.6537], ["Ca", 0.3526, 0.1659, 0.8179], ["Mg", 0.1403, 0.429, 0.7284], ["O", 0.891, 0.5906, 0.6573], ["O", 0.2295, 0.5688, 0.8962], ["Mg", 0.2687, 0.9698, 0.751], ["Ca", 0.1702, 0.5007, 0.6344], ["Ca", 0.8389, 0.1319, 0.8319], ["O", 0.5019, 0.6823, 0.8581], ["O", 0.6629, 0.6511, 0.9067], ["Mg", 0.3332, 0.008, 0.9433], ["O", 0.9941, 0.8027, 0.8184], ["O", 0.5604, 0.4675, 0.7563], ["O", 0.3317, 0.0092, 0.7888], ["O", 0.9893, 0.6457, 0.9133], ["Mg", 0.9769, 0.6519, 0.6209], ["O", 0.6434, 0.8097, 0.6072], ["O", 0.6808, 0.8363, 0.962], ["O", 0.5208, 0.7146, 0.7794], ["Mg", 0.8309, 0.6508, 0.8955], ["Ca", 0.1252, 0.8352, 0.8881], ["O", 0.3213, 0.1521, 0.9624], ["O", 0.8201, 0.9309, 0.6545], ["O", 0.3386, 0.3503, 0.8005], ["Mg", 0.9236, 0.6231, 0.8383], ["O", 0.6099, 0.0123, 0.682], ["Mg", 0.9447, 0.3867, 0.6908], ["O", 0.9983, 0.9911, 0.6062], ["O", 0.3359, 0.1734, 0.6053], ["Mg", 0.3223, 0.1871, 0.8784], ["O", 0.107, 0.7819, 0.7603], ["Mg", 0.8012, 0.536, 0.6934], ["Ca", 0.3193, 0.7124, 0.7656], ["O", 0.9974, 0.3069, 0.9104], ["O", 0.1951, 0.2065, 0.6572], ["O", 0.1177, 0.5588, 0.7031], ["Mg", 0.8167, 0.7858, 0.8053], ["Ca", 0.4458, 0.62, 0.9022], ["O", 0.4807, 0.9959, 0.6095], ["O", 0.4023, 0.9137, 0.7373], ["O", 0.575, 0.7588, 0.7181], ["O", 0.3331, 0.3582, 0.894], ["O", 0.683, 0.3298, 0.6067], ["Mg", 0.3259, 0.3296, 0.6254], ["O", 0.271, 0.72, 0.6555], ["Mg", 0.3165, 0.8136, 0.6212], ["Mg", 0.1607, 0.3656, 0.8865], ["Ca", 0.4061, 0.3646, 0.6819], ["O", 0.8029, 0.9132, 0.8334], ["O", 0.0099, 0.5077, 0.9627], ["O", 0.2609, 0.7062, 0.8081], ["O", 0.779, 0.3688, 0.7105], ["Mg", 0.5264, 0.5663, 0.7273], ["Ca", 0.9546, 0.0892, 0.7573], ["O", 0.8245, 0.6727, 0.6066], ["Mg", 0.5386, 0.8686, 0.9468], ["O", 0.3222, 0.4488, 0.7208], ["Mg", 0.6718, 0.8359, 0.7544], ["Ca", 0.6534, 0.9822, 0.6355], ["Ca", 0.3587, 0.6448, 0.6873], ["O", 0.9956, 0.4976, 0.6068], ["Ca", 0.5179, 0.0266, 0.8769], ["O", 0.8399, 0.8476, 0.768], ["O", 0.3325, 0.6636, 0.6043], ["O", 0.1694, 0.8248, 0.9596], ["Ca", 0.7809, 0.1289, 0.9172], ["Mg", 0.1639, 0.8197, 0.7997], ["O", 0.8693, 0.4539, 0.8151], ["Mg", 0.8465, 0.3255, 0.6232], ["Mg", 0.5628, 0.9338, 0.7184], ["O", 0.8263, 0.6689, 0.9646], ["O", 0.8166, 0.1505, 0.6072], ["O", 0.6096, 0.0461, 0.8222], ["O", 0.6723, 0.2806, 0.7623], ["Mg", 0.6717, 0.6672, 0.947], ["O", 0.0039, 0.2171, 0.7975], ["O", 0.9341, 0.2998, 0.6565], ["O", 0.1165, 0.3854, 0.8474], ["Ca", 0.2583, 0.6241, 0.8507], ["Ca", 0.6642, 0.4847, 0.6341], ["O", 0.3305, 0.0312, 0.9013], ["O", 0.1063, 0.5162, 0.7587], ["Ca", 0.1783, 0.0134, 0.6332], ["Ca", 0.1967, 0.6424, 0.9355], ["Ca", 0.7205, 0.8408, 0.8785], ["O", 0.9308, 0.8414, 0.879], ["O", 0.0921, 0.6727, 0.8589], ["Ca", 0.5532, 0.8172, 0.8206], ["Mg", 0.7944, 0.2447, 0.739], ["Ca", 0.3234, 0.2817, 0.7534], ["Ca", 0.5537, 0.0622, 0.7782], ["O", 0.4857, 0.2514, 0.8543], ["O", 0.7119, 0.0347, 0.7468], ["Mg", 0.5063, 0.5323, 0.7901], ["O", 0.1518, 0.818, 0.6079], ["Mg", 0.6035, 0.3462, 0.7307], ["O", 0.3894, 0.5234, 0.6528], ["O", 0.149, 0.0583, 0.7458], ["Ca", 0.4515, 0.0932, 0.685], ["O", 0.6702, 0.5859, 0.8133], ["O", 0.5828, 0.9046, 0.9071], ["O", 0.7464, 0.175, 0.8736], ["O", 0.2209, 0.9624, 0.6752], ["Ca", 0.1085, 0.7364, 0.6798], ["Ca", 0.5677, 0.4976, 0.8567], ["Mg", 0.8248, 0.8416, 0.6203], ["O", 0.7804, 0.5114, 0.867], ["Ca", 0.0015, 0.1623, 0.632], ["Ca", 0.7707, 0.7789, 0.6911], ["O", 0.834, 0.1789, 0.9614], ["Ca", 0.7004, 0.3043, 0.8443], ["Mg", 0.5027, 0.1816, 0.6196], ["O", 0.4977, 0.483, 0.6056], ["Mg", 0.0446, 0.6232, 0.736], ["Mg", 0.1628, 0.2713, 0.8232], ["Mg", 0.0079, 0.3344, 0.9493], ["O", 0.494, 0.0058, 0.9606], ["Mg", 0.4767, 0.6347, 0.6198], ["Ca", 0.1471, 0.0825, 0.6988], ["O", 0.5128, 0.501, 0.9618], ["Mg", 0.9786, 0.6643, 0.951], ["O", 0.1713, 0.3416, 0.9632], ["O", 0.9191, 0.9613, 0.7133], ["O", 0.1706, 0.3361, 0.6066], ["Ca", 0.3359, 0.3295, 0.9406], ["O", 0.1727, 0.1214, 0.8467], ["Mg", 0.9792, 0.8502, 0.7422]]}, "definitions": "The barrier for holes is the channel's valence edge less the insulator's, and that for electrons is the insulator's conduction edge less the channel's. By our own rule, the glass's valence edge passes over one filled level for every 20 anions, which in oxides usually puts it 0.2 to 0.7 eV under the highest, and with nitrogen can put it further. Its conduction edge passes over up to as many empty levels that are spread over fewer than ten atoms.", "run_times": ["r²SCAN and HSE06 on the channel's crystal (4 atoms): 11 s on 16 vCPUs (Intel Xeon).", "melt, quench and vibrations of the glass with PET-MAD, 6 runs (120 atoms): 2,224 to 3,639 s each on 4 vCPUs (AMD EPYC).", "r²SCAN relaxation of the glass in the DFT code, 6 runs (120 atoms): 100 to 439 s each on 16 vCPUs (AMD EPYC, Intel Xeon).", "levels of the glass in the DFT code, once with HSE06 and twice with dielectric-dependent PBE0, 6 runs (120 atoms): 294 to 620 s each on 16 vCPUs (AMD EPYC).", "melt and quench of the insulator on the channel with PET-MAD, 10 runs (305 atoms): 1,133 to 4,837 s each on 16 vCPUs (AMD EPYC, Intel Xeon).", "r²SCAN relaxation of the stack in the DFT code, 10 runs (395 atoms): 416 to 1,172 s each on 16 vCPUs (AMD EPYC, Intel Xeon)."]}